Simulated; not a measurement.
{"material": "amorphous Al₂Ba₂O₅ on monolayer MoS₂", "family": "amorphous insulators on monolayer channels", "design": {"channel": "MoS2", "host": "Al", "guest": "Ba", "share": 0.5, "nitrogen": 0}, "what": "one periodic stack of amorphous Al₂Ba₂O₅ and monolayer MoS₂, with two interfaces", "formula": "Al26Ba26Mo12H8O69S24", "method": "A stack is periodic, with one perfect trigonal prismatic sheet of 12 formula units between the two faces of a film of the insulator. The film was melted and quenched alone by the learned potential PET-MAD, with every mass set to 25 u, and four hydrogens on each face, which extra anions balance (two H₂O in an oxide). Restraints kept it within 21 Å, the anions apart, and each hydrogen on an anion near its face. That potential, with D3's dispersion, laid the sheet on the film and set the stack's height. Then r²SCAN+rVV10 relaxed its atoms for up to about eight steps at Γ, and r²SCAN at one other k-point lined up the sheet and the film's middle by the potentials at their atoms. The insulator's edges are medians over 6 cells of the glass alone, which PET-MAD quenched and r²SCAN relaxed. They are from PBE0 with 1/ε∞ of exact exchange, in one snapshot of PET-MAD's zero-point and 300 K vibrations. The sheet is cut from the 2H crystal, as r²SCAN+rVV10 relaxes that. Its edges are the free sheet's in HSE06, each moved as spin–orbit coupling moves r²SCAN's. The code is our DFT code, but for the crystal, the spin–orbit shifts and the glass's ε∞, which are VASP's.", "check_against_measurements": {"summary": "This method failed its check, against 20 barriers for holes by photoemission on MoS₂ and WS₂ of one or more layers. A change of insulator was 1.31 eV off (root mean square), where 0.5 was allowed and predicting no change gives 1.28. The values were 1.0 eV off, and the worst, one each of TiO₂ and ZnO, 2.5 eV. Three changes of channel on silica were 0.95 eV off, against 0.57. Six conduction edges by internal photoemission were from 0.4 eV too low to 1.4 eV too high. These figures are from before hydrogen was tethered to the anions in the melt. The channel's gap, which the barrier for electrons subtracts, is unchecked, as are the density, the permittivity and the bonds.", "properties": {}}, "caveats": ["The barriers rest on the dipoles of the film's faces, which the potential and the assumed amount of hydrogen set, and the standard errors leave that out. The potential feels no long-range field, and nothing keeps a film unpolarised. So a stack's barriers are for the film's middle, between faces whose own can differ by 2 eV. An insulator that is grown on a sheet may meet it quite differently, and its screening of the sheet's gap isn't included.", "A stack has a gap if r²SCAN gives it over 0.3 eV at its one k-point. The others are averaged in, and the mean is unsound if they are the majority.", "By our own rule, a cell is partly crystallised if its cations' strongest Bragg peak is over half a perfect crystal's. Glassy ones have 0.15 to 0.4 of it, and some lie between.", "The hybrid's gaps of these glasses can miss those of real films by about 2 eV either way. Silica's is 9.9 eV against a measured 8.9 (Afanas'ev and Stesmans, 2000).", "The quick quench leaves defects in some films, such as molecules of water, or silicon with under four anions."], "against_photoemission": "This very pair wasn't compared. In the check's Al₂O₃ on monolayer MoS₂, the insulator's conduction edge over the channel's valence edge is 0.31 eV above one group's measured value, and the barrier for holes is 0.61 eV below one group's measured value. In the check's Al₂O₃ on multilayer MoS₂, the barrier for holes is within 0.1 eV of the median of 2 series of measurements (whose values span 0.0 eV). In the check's Al₀.₅₇Hf₀.₄₃O₁.₇₂ on multilayer MoS₂, the barrier for holes is 0.18 eV below one group's measured value. In the check's Al₀.₇₁Hf₀.₂₉O₁.₆₅ on multilayer MoS₂, the barrier for holes is 0.25 eV below one group's measured value. This design may miss by another amount.", "this_stack": {"electron_barrier_ev": null, "hole_barrier_ev": null, "r2scan_gap_at_one_k_point_ev": 0.182}, "mean_of_all_stacks": {"electron_barrier_ev": null, "hole_barrier_ev": null, "percent_with_a_gap": 31.25}, "partly_crystallised": false, "strongest_bragg_peak_of_the_cations": 0.194, "closest_pair_across_without_hydrogen": {"atoms": "S–O", "angstrom": 2.85}, "hydrogens_on_no_anion": 0, "oxygens_with_two_or_more_hydrogens": 1, "quench_ps": 15.3, "structure_from_learned_potential": {"lattice_angstrom": [[11.0, 0.0, 0.0], [-5.5, 9.526, 0.0], [0.0, 0.0, 27.669]], "sites_fractional": [["Mo", 0.1306, 0.6504, 0.0594], ["S", 0.7985, 0.3154, 0.0039], ["S", 0.7972, 0.3168, 0.1166], ["Mo", 0.2955, 0.9817, 0.0592], ["S", 0.9636, 0.6496, 0.0031], ["S", 0.9636, 0.6502, 0.1152], ["Mo", 0.128, 0.149, 0.0597], ["S", 0.7979, 0.8176, 0.003], ["S", 0.7984, 0.8184, 0.1151], ["Mo", 0.2967, 0.4837, 0.0599], ["S", 0.9635, 0.1506, 0.0035], ["S", 0.9628, 0.1495, 0.1163], ["Mo", 0.4632, 0.8168, 0.0592], ["S", 0.1286, 0.4816, 0.0045], ["S", 0.1303, 0.4841, 0.116], ["Mo", 0.4633, 0.3167, 0.0596], ["S", 0.1288, 0.9831, 0.0036], ["S", 0.1298, 0.9828, 0.1156], ["Mo", 0.6309, 0.651, 0.0593], ["S", 0.2961, 0.3166, 0.0038], ["S", 0.2955, 0.3162, 0.1154], ["Mo", 0.798, 0.9842, 0.0594], ["S", 0.4632, 0.65, 0.0033], ["S", 0.4629, 0.6513, 0.1153], ["Mo", 0.6316, 0.1501, 0.0602], ["S", 0.2971, 0.8163, 0.003], ["S", 0.2971, 0.8168, 0.1154], ["Mo", 0.7977, 0.4821, 0.0595], ["S", 0.4645, 0.1507, 0.0043], ["S", 0.462, 0.1487, 0.1154], ["Mo", 0.9634, 0.8167, 0.0593], ["S", 0.6306, 0.4834, 0.0036], ["S", 0.6311, 0.4832, 0.1152], ["Mo", 0.9629, 0.3152, 0.0603], ["S", 0.6307, 0.9837, 0.0035], ["S", 0.6302, 0.9824, 0.1157], ["O", 0.0814, 0.4143, 0.5759], ["Ba", 0.2343, 0.7741, 0.6217], ["O", 0.3726, 0.931, 0.5454], ["O", 0.0225, 0.1191, 0.7475], ["Ba", 0.9101, 0.7958, 0.256], ["Al", 0.7942, 0.6776, 0.5919], ["Ba", 0.5699, 0.7946, 0.2731], ["Al", 0.7782, 0.4013, 0.4009], ["O", 0.6895, 0.2165, 0.3886], ["Ba", 0.8939, 0.147, 0.5726], ["O", 0.3144, 0.6031, 0.2898], ["Al", 0.9128, 0.9942, 0.7919], ["O", 0.8477, 0.9976, 0.2613], ["O", 0.6715, 0.4762, 0.3875], ["Ba", 0.0396, 0.4883, 0.2903], ["Al", 0.9435, 0.2157, 0.7249], ["O", 0.9164, 0.1978, 0.473], ["O", 0.5764, 0.9608, 0.8164], ["Al", 0.0112, 0.3091, 0.8258], ["O", 0.6019, 0.8848, 0.5354], ["Ba", 0.5163, 0.0716, 0.8936], ["O", 0.9654, 0.8186, 0.5868], ["O", 0.2918, 0.6419, 0.5315], ["Al", 0.6234, 0.8134, 0.5925], ["O", 0.2178, 0.5395, 0.6632], ["O", 0.8724, 0.5762, 0.8334], ["O", 0.4662, 0.526, 0.689], ["O", 0.7589, 0.1276, 0.7368], ["Ba", 0.9625, 0.923, 0.677], ["O", 0.409, 0.2258, 0.5016], ["O", 0.4077, 0.9758, 0.6768], ["O", 0.8439, 0.2788, 0.2619], ["O", 0.7764, 0.5235, 0.5694], ["O", 0.9744, 0.4041, 0.8683], ["Ba", 0.977, 0.5575, 0.5165], ["Al", 0.0523, 0.4185, 0.6386], ["O", 0.9973, 0.9364, 0.8306], ["O", 0.6815, 0.7141, 0.5543], ["O", 0.3424, 0.0517, 0.7664], ["Al", 0.4162, 0.8152, 0.518], ["Ba", 0.4258, 0.1578, 0.5917], ["Al", 0.7023, 0.8237, 0.5025], ["O", 0.674, 0.4975, 0.7408], ["Al", 0.7585, 0.3944, 0.612], ["O", 0.8791, 0.1216, 0.8256], ["O", 0.1444, 0.1293, 0.4516], ["O", 0.1481, 0.0839, 0.549], ["O", 0.3558, 0.4495, 0.5921], ["O", 0.1599, 0.357, 0.3478], ["Ba", 0.5711, 0.4749, 0.4762], ["O", 0.3844, 0.6163, 0.388], ["O", 0.5648, 0.1103, 0.2962], ["O", 0.1846, 0.3543, 0.8348], ["O", 0.6154, 0.3716, 0.6499], ["O", 0.884, 0.9428, 0.5025], ["O", 0.6881, 0.3582, 0.9016], ["O", 0.7469, 0.668, 0.6524], ["Ba", 0.2646, 0.5555, 0.8934], ["O", 0.6355, 0.6518, 0.2133], ["Al", 0.2422, 0.2127, 0.5035], ["Al", 0.2515, 0.4726, 0.5503], ["O", 0.4683, 0.7312, 0.6241], ["O", 0.3076, 0.1096, 0.2617], ["O", 0.7716, 0.4115, 0.4651], ["O", 0.4424, 0.4359, 0.3216], ["Ba", 0.2549, 0.818, 0.3212], ["Al", 0.6226, 0.5174, 0.6831], ["O", 0.9109, 0.0036, 0.3966], ["O", 0.7557, 0.9351, 0.6278], ["O", 0.4298, 0.8424, 0.4557], ["Al", 0.6877, 0.276, 0.264], ["O", 0.7114, 0.2554, 0.8196], ["Ba", 0.133, 0.4355, 0.4291], ["Ba", 0.213, 0.1338, 0.3432], ["Al", 0.506, 0.7828, 0.4115], ["O", 0.0345, 0.8025, 0.4901], ["Ba", 0.6608, 0.1548, 0.4844], ["Al", 0.409, 0.8048, 0.8145], ["O", 0.4362, 0.6605, 0.8211], ["O", 0.5631, 0.9211, 0.3671], ["O", 0.0043, 0.3636, 0.7645], ["O", 0.2573, 0.3781, 0.5011], ["Al", 0.7275, 0.1139, 0.7998], ["Ba", 0.8794, 0.7603, 0.3956], ["Ba", 0.0751, 0.7961, 0.8791], ["O", 0.3107, 0.8041, 0.8646], ["Ba", 0.5895, 0.8694, 0.7058], ["Ba", 0.2818, 0.5031, 0.7539], ["Al", 0.0175, 0.9115, 0.532], ["Ba", 0.6814, 0.6483, 0.8148], ["Ba", 0.2358, 0.1545, 0.817], ["O", 0.7791, 0.8585, 0.7596], ["Ba", 0.944, 0.574, 0.739], ["Al", 0.9639, 0.0766, 0.4526], ["O", 0.395, 0.9037, 0.2324], ["Al", 0.5461, 0.0761, 0.3598], ["Ba", 0.4572, 0.3782, 0.2289], ["Ba", 0.5746, 0.2221, 0.729], ["O", 0.286, 0.0701, 0.8977], ["O", 0.6806, 0.4217, 0.2867], ["O", 0.1201, 0.8153, 0.7045], ["O", 0.9531, 0.4878, 0.3811], ["O", 0.1014, 0.7159, 0.2366], ["O", 0.5714, 0.2213, 0.2138], ["O", 0.7128, 0.6886, 0.3198], ["Ba", 0.2789, 0.9715, 0.4583], ["Al", 0.4401, 0.0781, 0.2462], ["Al", 0.2924, 0.9082, 0.728], ["Al", 0.8187, 0.4084, 0.8554], ["O", 0.6931, 0.8574, 0.8834], ["O", 0.3293, 0.7821, 0.7572], ["O", 0.7108, 0.2431, 0.5781], ["Al", 0.3783, 0.5528, 0.6411], ["O", 0.9904, 0.2529, 0.6646], ["Al", 0.6269, 0.5069, 0.3293], ["O", 0.9215, 0.4664, 0.6448], ["O", 0.0622, 0.8577, 0.3335], ["O", 0.6277, 0.7535, 0.4479], ["O", 0.3804, 0.0412, 0.376], ["Al", 0.3304, 0.5035, 0.3357], ["Ba", 0.8595, 0.1395, 0.3392], ["H", 0.8571, 0.0747, 0.2417], ["H", 0.2982, 0.84, 0.2227], ["H", 0.6354, 0.6778, 0.1802], ["H", 0.0962, 0.6837, 0.204], ["H", 0.2673, 0.1076, 0.9263], ["H", 0.7022, 0.4156, 0.9295], ["H", 0.7876, 0.9358, 0.8862], ["H", 0.6506, 0.8868, 0.8579]]}, "structure_after_r2scan": {"lattice_angstrom": [[11.0, 0.0, 0.0], [-5.5, 9.526, 0.0], [0.0, 0.0, 27.669]], "sites_fractional": [["Mo", 0.1012, 0.6017, 0.0644], ["S", 0.7667, 0.2674, 0.0089], ["S", 0.7672, 0.2683, 0.1226], ["Mo", 0.2678, 0.9355, 0.0642], ["S", 0.9335, 0.6002, 0.0079], ["S", 0.9349, 0.6025, 0.1209], ["Mo", 0.1002, 0.1013, 0.0643], ["S", 0.7683, 0.769, 0.0073], ["S", 0.771, 0.7707, 0.1199], ["Mo", 0.2672, 0.4351, 0.0644], ["S", 0.9344, 0.103, 0.0078], ["S", 0.9337, 0.1011, 0.1211], ["Mo", 0.4342, 0.7693, 0.0643], ["S", 0.0999, 0.4342, 0.0082], ["S", 0.1011, 0.4356, 0.1214], ["Mo", 0.4348, 0.2685, 0.0653], ["S", 0.1011, 0.9354, 0.0075], ["S", 0.101, 0.935, 0.1208], ["Mo", 0.6026, 0.6028, 0.0643], ["S", 0.2683, 0.2684, 0.0083], ["S", 0.2661, 0.2679, 0.121], ["Mo", 0.7683, 0.9359, 0.0639], ["S", 0.435, 0.6022, 0.0081], ["S", 0.4341, 0.602, 0.1204], ["Mo", 0.601, 0.1025, 0.0659], ["S", 0.2673, 0.7685, 0.0076], ["S", 0.2679, 0.7691, 0.1208], ["Mo", 0.7672, 0.4339, 0.0652], ["S", 0.436, 0.1033, 0.009], ["S", 0.4329, 0.1008, 0.122], ["Mo", 0.9349, 0.7688, 0.0637], ["S", 0.601, 0.4346, 0.0088], ["S", 0.6018, 0.4366, 0.1215], ["Mo", 0.9334, 0.2683, 0.065], ["S", 0.6008, 0.9371, 0.0082], ["S", 0.6014, 0.9342, 0.1214], ["O", 0.0934, 0.4285, 0.5739], ["Ba", 0.2486, 0.7938, 0.6221], ["O", 0.381, 0.9465, 0.5442], ["O", 0.0371, 0.1381, 0.7449], ["Ba", 0.9015, 0.7889, 0.2569], ["Al", 0.8004, 0.6915, 0.5891], ["Ba", 0.5712, 0.8091, 0.2773], ["Al", 0.7953, 0.4116, 0.3965], ["O", 0.6826, 0.2247, 0.3892], ["Ba", 0.9095, 0.1626, 0.5707], ["O", 0.3376, 0.5675, 0.2756], ["Al", 0.9268, 0.0131, 0.7891], ["O", 0.849, 0.0023, 0.2624], ["O", 0.6957, 0.4946, 0.3864], ["Ba", 0.0626, 0.4774, 0.2771], ["Al", 0.9555, 0.2342, 0.7238], ["O", 0.927, 0.2108, 0.4713], ["O", 0.5924, 0.974, 0.8179], ["Al", 0.0244, 0.3271, 0.8253], ["O", 0.6105, 0.9021, 0.5324], ["Ba", 0.5219, 0.0904, 0.8897], ["O", 0.9731, 0.8302, 0.5828], ["O", 0.3022, 0.6588, 0.5312], ["Al", 0.6322, 0.8311, 0.5896], ["O", 0.2282, 0.5569, 0.6618], ["O", 0.8821, 0.59, 0.8313], ["O", 0.4785, 0.5455, 0.6873], ["O", 0.7707, 0.1446, 0.7368], ["Ba", 0.9703, 0.9341, 0.675], ["O", 0.4206, 0.2453, 0.4997], ["O", 0.419, 0.99, 0.68], ["O", 0.841, 0.2893, 0.2516], ["O", 0.7762, 0.535, 0.5655], ["O", 0.9868, 0.4213, 0.8679], ["Ba", 0.999, 0.5837, 0.5195], ["Al", 0.0633, 0.4373, 0.6361], ["O", 0.0099, 0.9551, 0.8281], ["O", 0.6887, 0.7302, 0.5518], ["O", 0.3597, 0.0593, 0.7728], ["Al", 0.4235, 0.831, 0.5159], ["Ba", 0.4385, 0.1768, 0.5886], ["Al", 0.7066, 0.8371, 0.4991], ["O", 0.6814, 0.5111, 0.7395], ["Al", 0.7686, 0.4118, 0.6093], ["O", 0.8941, 0.1392, 0.8241], ["O", 0.1547, 0.1452, 0.4484], ["O", 0.1546, 0.0997, 0.545], ["O", 0.3659, 0.4649, 0.5908], ["O", 0.1664, 0.3658, 0.3459], ["Ba", 0.5991, 0.4895, 0.4768], ["O", 0.3847, 0.6412, 0.3776], ["O", 0.5698, 0.1358, 0.2948], ["O", 0.1972, 0.3712, 0.8353], ["O", 0.6272, 0.3866, 0.6487], ["O", 0.8901, 0.9519, 0.4976], ["O", 0.7045, 0.3763, 0.9027], ["O", 0.7605, 0.6809, 0.6504], ["Ba", 0.2768, 0.5681, 0.8945], ["O", 0.6363, 0.666, 0.2126], ["Al", 0.2525, 0.2313, 0.5002], ["Al", 0.2637, 0.4888, 0.5481], ["O", 0.4786, 0.7491, 0.6222], ["O", 0.3027, 0.1298, 0.2592], ["O", 0.8145, 0.4357, 0.4605], ["O", 0.4482, 0.4278, 0.3303], ["Ba", 0.2378, 0.803, 0.3272], ["Al", 0.6326, 0.5324, 0.6813], ["O", 0.9205, 0.0257, 0.3926], ["O", 0.7664, 0.9493, 0.6253], ["O", 0.4316, 0.8524, 0.4531], ["Al", 0.6884, 0.2941, 0.2588], ["O", 0.7212, 0.2686, 0.8203], ["Ba", 0.1309, 0.4438, 0.426], ["Ba", 0.2046, 0.1371, 0.3429], ["Al", 0.5087, 0.7967, 0.4081], ["O", 0.0479, 0.8206, 0.4861], ["Ba", 0.6791, 0.1744, 0.4833], ["Al", 0.4262, 0.8173, 0.816], ["O", 0.45, 0.671, 0.8231], ["O", 0.5694, 0.9371, 0.3643], ["O", 0.0172, 0.3811, 0.7641], ["O", 0.2674, 0.3962, 0.4981], ["Al", 0.7395, 0.1284, 0.7997], ["Ba", 0.8764, 0.7773, 0.3962], ["Ba", 0.091, 0.8101, 0.8709], ["O", 0.3297, 0.8179, 0.8668], ["Ba", 0.6006, 0.8879, 0.7034], ["Ba", 0.2948, 0.5215, 0.7531], ["Al", 0.026, 0.9259, 0.5283], ["Ba", 0.6956, 0.668, 0.8119], ["Ba", 0.2474, 0.1723, 0.8156], ["O", 0.7927, 0.8776, 0.7569], ["Ba", 0.9506, 0.5856, 0.7355], ["Al", 0.9738, 0.0914, 0.4495], ["O", 0.3839, 0.9136, 0.239], ["Al", 0.5439, 0.0871, 0.3572], ["Ba", 0.4427, 0.3996, 0.2343], ["Ba", 0.5838, 0.2347, 0.728], ["O", 0.2887, 0.0827, 0.8989], ["O", 0.6847, 0.4416, 0.2818], ["O", 0.1318, 0.8321, 0.7079], ["O", 0.955, 0.4672, 0.3666], ["O", 0.1027, 0.7157, 0.2372], ["O", 0.5611, 0.2309, 0.2111], ["O", 0.706, 0.6953, 0.3207], ["Ba", 0.2919, 0.9922, 0.4565], ["Al", 0.434, 0.0927, 0.2479], ["Al", 0.3046, 0.9198, 0.7314], ["Al", 0.8307, 0.4241, 0.8546], ["O", 0.7173, 0.8742, 0.8856], ["O", 0.3425, 0.7922, 0.7591], ["O", 0.7221, 0.2594, 0.5765], ["Al", 0.3888, 0.5703, 0.6393], ["O", 0.9961, 0.2729, 0.6634], ["Al", 0.6344, 0.5144, 0.33], ["O", 0.9366, 0.4922, 0.6396], ["O", 0.057, 0.8579, 0.3337], ["O", 0.6282, 0.7638, 0.4448], ["O", 0.3719, 0.0365, 0.3705], ["Al", 0.34, 0.5033, 0.3336], ["Ba", 0.8591, 0.1606, 0.3378], ["H", 0.856, 0.0748, 0.2408], ["H", 0.2866, 0.8494, 0.229], ["H", 0.6088, 0.7016, 0.1855], ["H", 0.0941, 0.6885, 0.2037], ["H", 0.2633, 0.1228, 0.9253], ["H", 0.7229, 0.4375, 0.9297], ["H", 0.8151, 0.9471, 0.8847], ["H", 0.6729, 0.906, 0.8617]]}, "definitions": "The barrier for holes is the channel's valence edge less the insulator's, and that for electrons is the insulator's conduction edge less the channel's. By our own rule, the glass's valence edge passes over one filled level for every 20 anions, which in oxides usually puts it 0.2 to 0.7 eV under the highest, and with nitrogen can put it further. Its conduction edge passes over up to as many empty levels that are spread over fewer than ten atoms.", "notes_on_the_results": {"why_null": "Most of this design's stacks have no gap, so charge can cross their interfaces and pin the line-up. The mean barriers are left null, as are those of each stack with no gap."}, "run_times": ["r²SCAN and HSE06 on the channel in our DFT code, 2 runs (3 to 12 atoms): 8 to 30 s each on 16 vCPUs (AMD EPYC, Intel Xeon).", "melt, quench and vibrations of the glass with PET-MAD, 6 runs (108 atoms): 2,791 to 3,076 s each on 4 vCPUs (AMD EPYC).", "r²SCAN relaxation of the glass in our DFT code, 6 runs (108 atoms): 156 to 1,293 s each on 16 vCPUs (AMD EPYC, Intel Xeon).", "levels of the glass in our DFT code, once with HSE06 and twice with dielectric-dependent PBE0, 6 runs (108 atoms): 213 to 535 s each on 16 vCPUs (AMD EPYC, Intel Xeon).", "melt and quench of the film with PET-MAD, 16 runs (129 atoms): 1,445 to 2,740 s each on 4 vCPUs (AMD EPYC, Intel Xeon).", "relaxation of the sheet on the film with PET-MAD and D3, 16 runs (165 atoms): 342 to 574 s each on 4 vCPUs (AMD EPYC).", "r²SCAN+rVV10 relaxation of the stack in our DFT code, 16 runs (165 atoms): 87 to 425 s each on 16 vCPUs (AMD EPYC, Intel Xeon)."]}